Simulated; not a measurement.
{"formula": "K", "space_group": "Im-3m", "property": "sound speeds, the Debye temperature, and rough estimates of the thermal conductivity", "method": {"name": "Christoffel's equation for sound, starting from the crystal as relaxed in LDA", "program": "dft", "run_in": "LDA", "by_quantity": ["Debye temperature, longitudinal speed of sound, transverse speed of sound: LDA, from the elastic constants"], "in_general": "The elastic constants, from strained cells in the ground state's own method, give the speeds and the Debye temperature. Cahill's model gives the conductivity of a glass, and Slack's formula a rough one for the crystal, with no scattering calculated and the anharmonicity guessed from Poisson's ratio. In our test on 51 measured crystals, with r²SCAN's elastic constants, Slack's was typically off by a factor of 2.6, either way. The ground state's own program gives the stresses. Our own scripts fit the elastic constants to them, and apply the published formulas."}, "structure": {"cell": {"a": 5.042}, "sites": [["K", "2a", 0, 0, 0]], "relaxed_in": "LDA", "starting_structure": "a measured one from the Crystallography Open Database"}, "values": {"longitudinal_sound_speed_of_a_polycrystal_in_km/s": 2.53, "shear_sound_speed_of_a_polycrystal_in_km/s": 1.2, "Debye_mean_of_the_sound_speeds_in_km/s": 1.26, "highest_sound_speed_in_any_direction_in_km/s": 2.95, "lowest_sound_speed_in_any_direction_in_km/s": 0.63, "acoustic_impedance_of_a_polycrystal_in_MRayl": 2.6, "Debye_temperature_from_the_elastic_constants_in_K": 93, "least_lattice_thermal_conductivity_at_300_K_by_Cahill's_model_in_W/(m_K)": 0.17, "lattice_thermal_conductivity_at_300_K_by_Slack's_formula_in_W/(m_K)": null}, "notes_on_the_results": {"notes": ["Sound, from the elastic constants by the DFT code's LDA: in a polycrystal 2.53 km/s lengthwise and 1.20 in shear, from a bulk modulus of 4.5 GPa, a shear modulus of 1.5 GPa and a density of 1.01 g/cm³. Its acoustic impedance is 2.6 MRayl.", "The three waves' speeds in km/s are 2.23, 1.78 and 1.78 along a. Over all directions they range from 0.63 to 2.95.", "Debye temperature: 93 K, from a mean speed of 1.26 km/s, which is over the single crystal's directions and weights the slowest waves most.", "Cahill's model gives 0.17 W/(m K) at 300 K for the conductivity that its lattice would have as a glass, which is roughly the least that it could have.", "In LDA it is a metal, whose electrons carry and scatter heat, so Slack's estimate is left out."]}, "run_times": {"this_calculation": ["LDA relaxation in a fixed cell for the elastic constants, 2 runs (1 atom, 19×19×19 k-mesh, 1 step): 5 s each on 4 vCPUs (AMD EPYC)."]}}